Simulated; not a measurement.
{"formula": "Bi25GaO39", "space_group": "P1", "property": "point defect", "of": {"defect": "F on O's site", "site": ["O", "1a", 0.972, 0.5912, 0.0987]}, "method": {"name": "r²SCAN supercell at one k-point, searched from several starting structures in PBEsol, corrected for its size, and set against HSE06's band edges", "program": "VASP 6.6.1, with our DFT code for the band edges and the permittivity, and pydefect 0.10.1 for the correction"}, "notes": ["But for a few atoms, the crystal's cell is nearly 2 copies of a smaller one. The smaller cell's bands and phonon branches are folded into this one's zone, so a gap may be direct, or a state or mode lie at Γ, only by that folding.", "Only the nearest neighbours are listed, so longer bonds may be left out. In such a compound of Bi, HSE06's gap may be too wide as well as too narrow, and the levels' depths err with it. The edges' error also passes into the formation energies of charged states, and of those with a shallow or localised carrier.", "The remaining notes are on the crystal's structure and ground state.", "With spin–orbit coupling a gap in r²SCAN is usually too narrow, so it needn't be nearer the real one than the gap without."], "caution": "Some of these results are doubtful; see the notes after them.", "values": {"host_band_gap_eV": 3.42, "stable_charges": [1, -1], "transition_levels": [{"charges": "+1/-1", "above_valence_band_eV": 3.02, "below_conduction_band_eV": 0.41}], "formation_energy_with_fermi_level_at_valence_band_top_eV": {"+1": -1.93, "-1": 4.1}, "formation_energy_with_fermi_level_in_mid_gap_eV": -0.22, "growth_for_these_energies": {"favours_the_defect": "most", "chemical_potentials_from_elements_at_0_K_eV": {"F": -3.69, "O": -2.14}, "in_equilibrium_with": ["elemental Bi", "solid Bi₂O₃ from the Materials Project", "solid BiOF from the Materials Project"]}}, "structure": {"cell": {"a": 8.879, "b": 8.917, "c": 14.404, "alpha": 90.49, "beta": 90.35, "gamma": 109.78}, "sites": [["Bi", "1a", 0, 0, 0], ["Bi", "1a", -0.0093, 0.3274, 0.5182], ["Bi", "1a", 0.0312, 0.6745, 0.6737], ["Bi", "1a", 0.094, 0.6238, 0.9245], ["Bi", "1a", 0.1637, 0.8296, 0.1884], ["Bi", "1a", 0.2048, 0.1954, 0.3286], ["Bi", "1a", 0.2458, 0.0747, 0.5759], ["Bi", "1a", 0.2575, 0.734, 0.435], ["Bi", "1a", 0.2844, 0.4213, 0.7579], ["Bi", "1a", 0.3459, 0.0473, 0.8391], ["Bi", "1a", 0.3502, 0.3806, 0.0089], ["Bi", "1a", 0.4443, 0.594, 0.237], ["Bi", "1a", 0.4908, 0.8289, 0.6709], ["Bi", "1a", 0.4948, 0.4823, 0.5016], ["Bi", "1a", 0.5032, 0.8379, 0.0175], ["Bi", "1a", 0.5411, 0.1866, 0.167], ["Bi", "1a", 0.593, 0.1214, 0.4161], ["Bi", "1a", 0.6543, 0.3284, 0.6891], ["Bi", "1a", 0.7102, 0.6765, 0.8521], ["Bi", "1a", 0.7547, 0.257, 0.9379], ["Bi", "1a", 0.7982, 0.9295, 0.247], ["Bi", "1a", 0.8206, 0.867, 0.5095], ["Bi", "1a", 0.8438, 0.5477, 0.3373], ["Bi", "1a", 0.9154, 0.0828, 0.7451], ["Bi", "1a", 0.9961, 0.3606, 0.1574], ["Ga", "1a", 0.7668, 0.6047, 0.0902], ["O", "1a", 0.0086, 0.1058, 0.2107], ["O", "1a", 0.0166, 0.6088, 0.4567], ["O", "1a", 0.09, 0.3192, 0.0326], ["O", "1a", 0.1558, 1.0021, 0.7067], ["O", "1a", 0.1846, 0.6669, 0.7815], ["O", "1a", 0.1971, 0.1494, 0.9042], ["O", "1a", 0.211, 0.6635, 0.2725], ["O", "1a", 0.2583, 0.7239, 0.5929], ["O", "1a", 0.2652, 0.8326, 0.9738], ["O", "1a", 0.274, 0.3154, 0.5927], ["O", "1a", 0.2945, 0.357, 0.2209], ["O", "1a", 0.3094, 0.035, 0.2794], ["O", "1a", 0.3195, 0.5284, 0.4202], ["O", "1a", 0.3334, 0.5278, 0.9015], ["O", "1a", 0.3853, 0.6059, 0.0924], ["O", "1a", 0.4484, 0.2858, 0.4044], ["O", "1a", 0.4572, 0.2952, 0.7886], ["O", "1a", 0.4773, 0.9274, 0.148], ["O", "1a", 0.4813, 0.0995, 0.604], ["O", "1a", 0.4893, 0.5909, 0.7082], ["O", "1a", 0.52, 0.1123, 0.9623], ["O", "1a", 0.5749, 0.8025, 0.537], ["O", "1a", 0.652, 0.5077, 0.1947], ["O", "1a", 0.6656, 0.5053, 0.9823], ["O", "1a", 0.6897, 0.6434, 0.404], ["O", "1a", 0.688, 0.1842, 0.2799], ["O", "1a", 0.7022, 0.1613, 0.7723], ["O", "1a", 0.7578, 0.3299, 0.4711], ["O", "1a", 0.7689, 0.2241, 0.0926], ["O", "1a", 0.7829, 0.819, 0.0941], ["O", "1a", 0.7695, 0.8501, 0.7222], ["O", "1a", 0.8127, 0.5292, 0.7844], ["O", "1a", 0.8247, 0.0418, 0.919], ["O", "1a", 0.8202, 0.0214, 0.4028], ["O", "1a", 0.8837, 0.0989, 0.5922], ["O", "1a", 0.9582, 0.7959, 0.2854], ["O", "1a", 0.9575, 0.7942, 0.9038], ["O", "1a", 0.9662, 0.4203, 0.6475], ["O", "1a", 0.972, 0.5912, 0.0987]], "relaxed_in": "r²SCAN", "starting_structure": "a calculated one from the Materials Project"}, "ground_state": {"method": "r²SCAN", "program": "our DFT code", "energy_above_hull_meV_per_atom": 3, "magnetic_order": "none"}, "notes_on_the_results": {"notes": ["Charges from +1 to −1 were calculated, in a supercell of 130 atoms whose images lie 10.2 Å apart. There, at one mean-value k-point, away from Γ, VASP relaxed twelve defect structures with PBEsol, and then, with r²SCAN, the best at each charge that the defect held. A relaxation stops, often at its first step in the second functional, once it is predicted to gain under 4 meV more in the first or 8 meV in the second, and that gain is counted. One that runs out of steps may have up to 50 meV left. The size correction (after Kumagai and Oba) uses a static permittivity of 38 to 48 by axis. Of three sites it is on the one that is lowest at a charge of +1, by 0.01 and 0.71 eV in PBEsol. Its other charges were started only there, and on another site its levels may differ. Of the 39 sites that O has, only three were calculated.", "Aligned by the mean electrostatic potential, HSE06's valence-band top lies 0.49 eV below r²SCAN's, and its conduction-band bottom 0.19 eV above r²SCAN's, whose gap is 2.74 eV with the supercell's settings. These values leave out spin–orbit coupling, which narrows the ground state's gap by 0.26 eV. Unless it is said below, a deep level stays put while those edges move, so its depth changes by that edge's shift.", "The level (+1/−1) takes more than one electron at once (negative U), and there the charge 0 lies 0.40 eV higher by a hydrogen-like estimate.", "At a charge of +1, it has 1 Ga at 1.92 Å, where O had 1 Ga at 1.87 Å and 1 Bi at 2.31 Å (of which 1 Bi is now 2.64 Å away). At a charge of −1, it has 1 Ga at 1.92 Å, where O had 1 Ga at 1.87 Å and 1 Bi at 2.31 Å (of which 1 Bi is now 2.73 Å away), and one O atom has moved 0.8 Å off its site.", "These energies put the crystal 3 meV per atom above its competing phases of other formulas, which is within the functional's error, so it is taken as level with them, which narrows the chemical potentials' range or fixes them.", "At a charge of −1 the extra electrons spread widely from each of the search's usual starting structures that settled in PBEsol, whose conduction band lies too low. So three distorted starting structures were relaxed again at a k-point where that band lies 0.27 eV higher. The lowest structure that kept those electrons localised was relaxed in r²SCAN at the usual k-point, and kept them there too.", "F₂ and O₂ are taken as no richer than at 1000 K and 1 bar, and all else is at 0 K. With the Fermi level less than 1.93 eV above the valence-band top its energy is below zero, so it would form until it had pushed the Fermi level back.", "The remaining notes are on the crystal's structure and ground state.", "The ground state's band edges weren't searched for again with spin–orbit coupling, so its gap with that may be too wide.", "Without spin–orbit coupling, a wide gap in r²SCAN of an oxide of Bi is typically within about 10% of the measured edge of absorption."], "on_the_method": {"known_error": "Twenty donors' levels were 0.15 eV from measured ones on average, but the seven deeper than 0.1 eV were 0.4 off and the worst 1.4; formation energies were 0.5 eV off for Schottky and Frenkel pairs, nearly all in halides, and a like calculation of neutral oxygen vacancies was 0.8 eV off."}}, "run_times": {"this_property": ["Our DFT code, r²SCAN single point (65 atoms, 12 k-points): 31 s on 16 vCPUs (AMD EPYC).", "Our DFT code, HSE06 single point with band energies (65 atoms, 6 k-points, bands at 1 k-point): 9.2 min on 32 vCPUs (AMD EPYC).", "Our DFT code, r²SCAN single point with band energies (65 atoms, 18 k-points, bands at 4 k-points): 32 s on 16 vCPUs (AMD EPYC).", "Our DFT code, r²SCAN DFPT Γ-point phonons, permittivity and Born charges with their ground state (65 atoms, 18 k-points, further k-points of its own for the field's response): 2.3 h on 16 vCPUs (AMD EPYC).", "pydefect, finite-size charge corrections, 12 runs: 2 to 4 s each on 4 vCPUs (AMD EPYC), summing to 36 s.", "Its runs, timed or not, include those on the perfect crystal, and any on an element, but not those behind its hull of competing phases."]}}